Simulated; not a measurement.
{"material": "amorphous SiO₂/largely crystalline HfO₂ with an oxide layer of 50% Na and 50% Nb", "family": "dipole layers between amorphous silica and largely crystalline hafnia", "design": {"dopant": "Na", "codopant": "Nb", "share": 50}, "added_cations_1e14_per_cm2": {"Na": 3.63, "Nb": 3.63}, "method": "Learned potentials made this structure. NEP89 quenched the two films, and PET-MAD relaxed them, and then, with every mass set to 25 u, melted the middle of the stack at 5000 K, held it at 3200 K for 4.5 ps, cooled it to 1400 K in 9 ps and then to 100 K, and relaxed it. r²SCAN at 500 eV (PAW, Γ point, dipole correction) then relaxed it for up to 12 steps, towards 0.12 eV/Å. Atoms tagged 0 stayed where the potentials put them, and those tagged 2 moved as one body. The undoped stacks' and crystalline oxides' values were calculated beforehand in the DFT code, with the same PAW files. A threshold shift is the vacuum step of a blank, which is the same stack with a layer of HfO₂, less this stack's.", "check_against_measurements": "This method missed its check: for six elements, differences between mean shifts were 0.32 V off, where 0.25 was allowed and predicting no change gives 0.44. That supports a large change's direction, and not its size. The other quantities are unchecked. No measured shift was compared for Na. No measured shift was compared for Nb.", "limits": "There is no silicon channel, gate metal or fixed charge, and the layer was put at the interface by hand. The potentials have no explicit long-range electrostatics. PET-MAD's energies favour large dipoles more than r²SCAN's do, so it probably exaggerates differences between layers. The slab's free faces can set its gap. The melt's height is fixed by an assumed volume for each oxide, which the added thickness mostly repeats.", "note": "This is one small glass. Its step scatters from glass to glass by 0.6 to 1.2 V, depending on the layer, so only the mean of many is a prediction. A state's shares are as the DFT code divides it among the atoms, and another division would give other shares.", "zero_of_the_shifts": "The blank only adds HfO₂ to HfO₂, which should shift nothing, yet its vacuum step lies 0.26 ± 0.05 V from that of the stack with no layer, for an unknown cause. So the zero of these shifts is unsure by about that much, and those from the blank were mostly more negative than the measured ones.", "threshold_shift_of_all_cells_V": {"mean": -1.181, "standard_error": 0.086, "cells": 126, "mean_from_the_stack_with_no_layer": -0.92}, "r2SCAN": {"vacuum_step_hafnia_less_silica_eV": -0.396, "slab_gap_eV": 3.246, "highest_filled_state_shares": {"O": 0.93, "Si": 0.05, "Hf": 0.0, "Nb": 0.0, "Na": 0.01}, "lowest_empty_state_shares": {"O": 0.31, "Si": 0.01, "Hf": 0.04, "Nb": 0.65, "Na": 0.0}, "threshold_shift_V": -1.124, "largest_force_left_eV_per_angstrom": 0.076, "dopants": {"Na": {"effective_coordination_number": 4.59, "oxygen_bond_angstrom": 2.42, "share_of_its_oxygens_on_Si": 0.42, "share_of_its_oxygens_on_Hf": 0.58}, "Nb": {"effective_coordination_number": 4.43, "oxygen_bond_angstrom": 1.913, "share_of_its_oxygens_on_Si": 0.18, "share_of_its_oxygens_on_Hf": 0.65}}, "Si_O_Si_bridges": 45, "oxygens_on_one_Si": 6, "O_O_bonds": 0}, "structure_from_the_learned_potentials": {"cell_angstrom": [10.5, 10.5, 29.0], "elements": "O Si O Si O O O Si O O Si Si O O Si Si O Si O Si O O O O O O Si O O Si Si O Si O O O O O O O O O Si O Si Si Si Si O O O O O O O O Si Si O O O O Si Si O O Si O O O O Si O O Hf O Hf O O O O O O O Hf Hf O Hf O O O O O O O O O O O Hf O Hf O O O Hf Hf O Hf O Hf O O O O Hf O O O O O Hf Hf Hf O Hf O Hf O O O O O Hf Hf O Hf Hf Hf O Hf O Hf O Nb O O O Na Na Na O O O Na Nb O O O Nb Nb O O O", "tags": "10011010111001110001011000111001110010000001100101111000100010110011111012112111111111122212211122222221211122212221212122211111222121122221112211111111111111111111", "positions_angstrom": [[6.024, 1.434, 12.028], [8.084, 5.656, 6.661], [2.458, 1.23, 7.857], [10.091, 1.866, 13.162], [4.327, 6.33, 10.012], [4.621, 7.228, 5.566], [2.367, 2.759, 10.019], [8.967, 0.831, 7.245], [3.699, 7.895, 12.064], [5.631, 8.492, 10.494], [2.103, 1.676, 11.261], [7.81, 8.662, 6.862], [7.625, 8.585, 8.495], [8.217, 7.009, 10.518], [2.226, 7.148, 12.376], [6.688, 9.28, 9.613], [8.011, 5.58, 8.289], [2.859, 3.557, 5.828], [8.404, 7.239, 6.334], [7.716, 7.018, 12.074], [5.014, 1.647, 7.304], [8.439, 5.752, 12.782], [2.72, 3.554, 14.559], [6.356, 9.006, 6.23], [0.539, 3.223, 8.025], [4.599, 8.04, 8.029], [5.888, 2.82, 11.209], [9.324, 4.667, 10.537], [6.124, 6.665, 12.12], [5.016, 5.669, 5.98], [3.93, 6.607, 8.455], [7.525, 10.207, 10.625], [1.218, 7.372, 9.322], [4.577, 3.555, 11.82], [9.648, 1.973, 6.296], [4.716, 5.544, 7.558], [1.414, 0.486, 10.402], [10.43, 6.488, 9.013], [6.643, 5.344, 5.896], [5.637, 10.237, 8.819], [2.336, 6.854, 8.213], [2.965, 3.714, 7.439], [6.07, 1.26, 8.45], [9.31, 3.267, 12.91], [4.912, 7.258, 11.228], [10.417, 3.417, 6.507], [4.815, 8.59, 6.5], [8.634, 9.866, 11.763], [9.85, 0.458, 8.54], [9.878, 9.425, 10.858], [9.148, 0.665, 12.545], [1.014, 2.103, 12.36], [1.617, 7.138, 10.841], [3.967, 4.629, 5.233], [7.546, 1.38, 7.803], [0.984, 8.976, 9.105], [4.835, 0.945, 13.012], [3.644, 0.997, 6.715], [3.87, 9.921, 6.285], [9.304, 4.615, 6.276], [10.385, 1.507, 14.694], [1.226, 3.705, 5.524], [9.002, 5.929, 9.555], [8.583, 4.328, 11.959], [8.76, 9.914, 6.457], [3.258, 1.998, 5.468], [0.186, 10.194, 9.704], [8.068, 8.557, 12.646], [5.868, 2.34, 9.646], [7.14, 3.78, 11.502], [2.81, 0.306, 17.717], [2.073, 2.758, 8.392], [10.154, 7.557, 17.964], [3.099, 9.117, 21.945], [6.25, 1.9, 15.962], [8.341, 9.346, 16.201], [1.347, 8.003, 22.231], [8.18, 2.286, 16.709], [6.948, 4.638, 18.702], [3.054, 3.04, 18.049], [4.637, 0.1, 19.812], [1.686, 5.479, 19.083], [4.818, 2.65, 20.103], [4.61, 5.306, 19.74], [3.139, 1.329, 19.521], [1.116, 3.767, 18.199], [7.199, 9.95, 18.96], [10.098, 0.09, 23.334], [8.346, 4.188, 23.76], [4.845, 4.187, 23.767], [0.015, 4.419, 16.685], [8.349, 1.382, 23.709], [1.35, 9.442, 23.757], [4.634, 5.796, 17.277], [5.08, 5.406, 14.419], [5.767, 1.904, 17.915], [10.097, 9.118, 21.944], [8.346, 9.44, 23.76], [4.847, 6.63, 23.71], [3.099, 5.337, 23.336], [10.094, 1.34, 21.749], [3.099, 0.087, 23.336], [1.344, 6.631, 23.702], [5.818, 3.822, 16.305], [1.343, 1.383, 23.706], [10.146, 1.243, 19.632], [10.332, 6.47, 19.608], [1.358, 7.76, 20.182], [6.598, 0.088, 23.336], [3.1, 3.868, 21.945], [8.346, 2.752, 22.234], [8.319, 2.05, 20.014], [6.593, 3.868, 21.946], [3.099, 1.341, 21.754], [4.848, 9.438, 23.763], [4.971, 3.871, 18.302], [6.592, 6.591, 21.754], [9.731, 4.603, 19.097], [6.595, 9.119, 21.944], [1.252, 2.605, 20.046], [10.097, 6.59, 21.749], [8.346, 8.003, 22.233], [6.596, 5.336, 23.338], [3.15, 6.811, 19.575], [4.909, 7.785, 20.079], [9.495, 0.647, 16.288], [9.772, 10.158, 18.404], [8.344, 8.58, 18.112], [1.35, 4.189, 23.759], [3.098, 6.591, 21.752], [4.851, 1.381, 23.712], [6.288, 7.68, 15.149], [8.349, 6.629, 23.704], [8.649, 4.146, 17.386], [6.404, 6.397, 19.618], [10.098, 3.866, 21.944], [4.847, 8.001, 22.235], [1.349, 2.752, 22.232], [10.098, 5.337, 23.333], [2.732, 8.108, 18.021], [6.388, 1.069, 19.668], [0.043, 1.986, 17.766], [4.846, 2.75, 22.236], [6.596, 1.342, 21.752], [6.583, 9.539, 14.948], [7.847, 5.474, 16.147], [5.569, 10.325, 16.207], [6.727, 7.336, 17.834], [4.916, 9.146, 18.105], [0.436, 7.265, 15.45], [2.371, 1.576, 15.712], [7.586, 0.731, 14.822], [1.339, 7.741, 13.491], [3.422, 1.018, 12.034], [3.482, 9.739, 9.96], [1.47, 9.528, 18.036], [0.712, 9.911, 16.347], [5.333, 9.959, 13.478], [4.817, 1.894, 14.334], [3.838, 4.356, 13.49], [6.019, 5.942, 16.042], [1.422, 0.035, 19.752], [2.726, 5.592, 12.634], [8.364, 7.396, 19.986]]}, "structure_after_r2SCAN": {"cell_angstrom": [10.5, 10.5, 29.0], "elements": "O Si O Si O O O Si O O Si Si O O Si Si O Si O Si O O O O O O Si O O Si Si O Si O O O O O O O O O Si O Si Si Si Si O O O O O O O O Si Si O O O O Si Si O O Si O O O O Si O O Hf O Hf O O O O O O O Hf Hf O Hf O O O O O O O O O O O Hf O Hf O O O Hf Hf O Hf O Hf O O O O Hf O O O O O Hf Hf Hf O Hf O Hf O O O O O Hf Hf O Hf Hf Hf O Hf O Hf O Nb O O O Na Na Na O O O Na Nb O O O Nb Nb O O O", "tags": "10011010111001110001011000111001110010000001100101111000100010110011111012112111111111122212211122222221211122212221212122211111222121122221112211111111111111111111", "positions_angstrom": [[5.964, 1.542, 11.905], [8.084, 5.656, 6.661], [2.458, 1.23, 7.857], [9.939, 1.845, 13.15], [4.336, 6.268, 9.993], [4.621, 7.228, 5.566], [2.24, 2.813, 10.016], [8.967, 0.831, 7.245], [3.717, 7.642, 12.166], [5.562, 8.442, 10.505], [1.946, 1.736, 11.225], [7.81, 8.662, 6.862], [7.625, 8.585, 8.495], [8.223, 6.989, 10.498], [2.168, 6.998, 12.373], [6.624, 9.236, 9.61], [8.011, 5.58, 8.289], [2.859, 3.557, 5.828], [8.404, 7.239, 6.334], [7.738, 6.983, 12.054], [5.014, 1.647, 7.304], [8.483, 5.734, 12.757], [2.478, 3.514, 14.616], [6.356, 9.006, 6.23], [0.539, 3.223, 8.025], [4.599, 8.04, 8.029], [5.814, 2.941, 11.102], [9.336, 4.641, 10.504], [6.165, 6.597, 12.102], [5.016, 5.669, 5.98], [3.93, 6.607, 8.455], [7.454, 10.148, 10.647], [1.221, 7.38, 9.302], [4.48, 3.634, 11.682], [9.648, 1.973, 6.296], [4.716, 5.544, 7.558], [1.307, 0.505, 10.416], [10.43, 6.488, 9.013], [6.643, 5.344, 5.896], [5.637, 10.237, 8.819], [2.336, 6.854, 8.213], [2.965, 3.714, 7.439], [6.07, 1.26, 8.45], [9.148, 3.212, 12.835], [4.926, 7.145, 11.236], [10.417, 3.417, 6.507], [4.815, 8.59, 6.5], [8.585, 9.805, 11.745], [9.85, 0.458, 8.54], [9.825, 9.381, 10.828], [9.068, 0.604, 12.532], [0.886, 2.084, 12.387], [1.672, 7.209, 10.81], [3.967, 4.629, 5.233], [7.546, 1.38, 7.803], [0.984, 8.976, 9.105], [4.718, 1.12, 12.829], [3.644, 0.997, 6.715], [3.87, 9.921, 6.285], [9.304, 4.615, 6.276], [10.075, 1.533, 14.709], [1.226, 3.705, 5.524], [9.009, 5.916, 9.543], [8.53, 4.332, 11.896], [8.76, 9.914, 6.457], [3.258, 1.998, 5.468], [0.144, 10.164, 9.693], [8.056, 8.503, 12.632], [5.859, 2.423, 9.557], [7.064, 3.908, 11.394], [2.039, 0.251, 17.65], [2.073, 2.758, 8.392], [9.388, 7.654, 17.853], [2.253, 9.216, 21.761], [5.796, 1.989, 15.859], [7.694, 9.302, 16.035], [0.501, 8.102, 22.047], [7.615, 2.262, 16.732], [6.141, 4.781, 18.6], [2.273, 3.096, 17.86], [3.843, 0.208, 19.671], [0.841, 5.55, 18.94], [4.013, 2.758, 19.905], [3.763, 5.412, 19.456], [2.319, 1.395, 19.362], [0.321, 3.818, 18.02], [6.388, 10.051, 18.727], [9.252, 0.189, 23.149], [7.5, 4.286, 23.576], [3.999, 4.286, 23.583], [-0.806, 4.353, 16.507], [7.503, 1.48, 23.524], [0.504, 9.54, 23.573], [3.904, 5.675, 16.909], [4.73, 5.403, 14.234], [4.996, 2.007, 17.708], [9.251, 9.216, 21.76], [7.5, 9.538, 23.575], [4.001, 6.729, 23.526], [2.253, 5.436, 23.152], [9.248, 1.439, 21.565], [2.253, 0.185, 23.152], [0.498, 6.73, 23.518], [5.629, 3.957, 16.196], [0.497, 1.482, 23.522], [9.344, 1.322, 19.458], [9.512, 6.52, 19.447], [0.513, 7.902, 19.968], [5.752, 0.187, 23.152], [2.254, 3.966, 21.761], [7.5, 2.851, 22.05], [7.506, 2.141, 19.829], [5.747, 3.967, 21.762], [2.253, 1.439, 21.57], [4.002, 9.537, 23.579], [4.207, 3.945, 18.094], [5.746, 6.69, 21.57], [8.907, 4.664, 18.896], [5.749, 9.218, 21.76], [0.422, 2.705, 19.881], [9.251, 6.688, 21.565], [7.5, 8.102, 22.049], [5.75, 5.435, 23.154], [2.308, 6.872, 19.432], [4.045, 7.881, 19.909], [8.913, 0.677, 16.158], [8.953, 10.219, 18.26], [7.549, 8.644, 17.965], [0.504, 4.288, 23.575], [2.253, 6.69, 21.568], [4.005, 1.48, 23.528], [5.558, 7.796, 14.973], [7.503, 6.727, 23.519], [7.808, 4.265, 17.221], [5.556, 6.521, 19.462], [9.252, 3.964, 21.76], [4.001, 8.099, 22.05], [0.503, 2.85, 22.048], [9.252, 5.436, 23.148], [1.934, 8.081, 17.83], [5.586, 1.162, 19.484], [-0.503, 1.915, 17.596], [4.0, 2.849, 22.052], [5.75, 1.441, 21.568], [6.068, 9.595, 14.86], [7.304, 5.865, 16.142], [4.984, 10.462, 16.002], [5.822, 7.465, 17.664], [4.056, 9.294, 17.88], [0.125, 7.543, 15.301], [1.705, 1.674, 15.804], [7.154, 0.803, 14.75], [1.302, 7.705, 13.443], [3.304, 1.126, 11.919], [3.277, 9.545, 10.786], [0.658, 9.484, 18.007], [-0.014, 9.79, 16.273], [5.036, 10.099, 13.259], [4.634, 2.165, 14.07], [3.584, 4.204, 13.442], [5.439, 6.096, 15.945], [0.594, 0.108, 19.651], [2.417, 5.39, 12.537], [7.521, 7.476, 19.788]]}, "run_times": ["melt and quench of 2 cells with the learned potential PET-MAD, 64 runs (164 atoms): 2,143 to 8,063 s each on 4 vCPUs (AMD EPYC, Intel Xeon).", "r²SCAN relaxation, 127 runs (164 atoms): 98 to 1,112 s each on 16 vCPUs (AMD EPYC, Intel Xeon).", "HSE06 single point, 3 runs (164 atoms): 463 to 929 s each on 16 vCPUs (AMD EPYC, Intel Xeon)."]}